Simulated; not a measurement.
{"formula": "SrAgAuGa2", "space_group": "Imm2", "property": "electric field gradients and quadrupole couplings", "method": {"name": "r²SCAN", "program": "dft", "known_error": "These runs use's own PAW data, which differ from the ground state's."}, "notes": ["The gradients are for atoms at rest. Vzz is the tensor's principal value of largest size. A coupling is the size of eQVzz/h, for the isotope's tabulated quadrupole moment Q (Stone, IAEA, INDC(NDS)-0833, 2021). A site's number counts its element's sites in the structure's order.", "Spin–orbit coupling is left out, which can move the gradients at and beside Au. In our tests it moved some heavy elements' by next to nothing, and Bi's in Bi₂Se₃ by over half."], "caution": "Some of these results are doubtful; see the notes after them.", "structure": {"cell": {"a": 4.448, "b": 4.531, "c": 10.824}, "sites": [["Sr", "2a", 0, 0, 0], ["Ag", "2b", 0, 0.5, 0.2614], ["Au", "2a", 0, 0, 0.6078], ["Ga", "2a", 0, 0, 0.3731], ["Ga", "2b", 0, 0.5, 0.7435]], "relaxed_in": "r²SCAN", "starting_structure": "a calculated one from the Alexandria database"}, "values": {"sites": {"Sr": {"Vzz_1e21_V_per_m2": -2.55, "asymmetry": 0.55, "isotope": "87Sr", "quadrupole_coupling_size_MHz": 18.8, "highest_NQR_line_MHz": 3.06}, "Ag": {"Vzz_1e21_V_per_m2": 6.1, "asymmetry": 0.39}, "Au": {"Vzz_1e21_V_per_m2": 20.4, "asymmetry": 0.2, "Vzz_axis": "along a", "isotope": "197Au", "quadrupole_coupling_size_MHz": 270, "highest_NQR_line_MHz": 136}, "Ga1": {"Vzz_1e21_V_per_m2": 0.46, "asymmetry": 0.95, "isotope": "69Ga", "quadrupole_coupling_size_MHz": 1.9, "highest_NQR_line_MHz": 1.09}, "Ga2": {"Vzz_1e21_V_per_m2": 2.26, "asymmetry": 0.51, "isotope": "69Ga", "quadrupole_coupling_size_MHz": 9.33, "highest_NQR_line_MHz": 4.86}}}, "ground_state": {"method": "r²SCAN", "program": "dft", "energy_above_hull_meV_per_atom": 27, "magnetic_order": "none"}, "notes_on_the_results": {"notes": ["By Löwdin's projections in the DFT code, Au's d orbitals hold 9.65 electrons, and dxy + dx²−y² − (dxz + dyz)/2 − dz² is −0.05, with z along the axis of Vzz. These counts move charge from anions to cations, so they compare only between sites with like neighbours, and to about 0.03 electron. A positive imbalance makes Vzz more positive, but uneven p orbitals, which aren't counted, often outweigh it.", "The gradient at Au is less sure than the known error says. Those of linear gold(I) were 11 to 38% too small, and those of square-planar gold(III) up to 1.9 mm/s off, most of all where the measured one is near zero.", "At Sr, Ag, Ga1 and Ga2, a coarser mesh of k-points may change the gradient by up to a quarter, or by 0.04 × 10²¹ V/m² where it is small.", "Where the asymmetry is near 1, Vzz's sign and axis say little."]}, "run_times": {"this_property": ["r²SCAN single point with electric field gradients (5 atoms, 3,888 k-points): 1.7 min on 4 vCPUs (Intel Xeon).", "r²SCAN single point with electric field gradients on a coarser k-mesh as a check (5 atoms, 1,600 k-points): 58 s on 4 vCPUs (Intel Xeon).", "r²SCAN single point (5 atoms, 864 k-points): 32 s on 4 vCPUs (AMD EPYC).", "Together these used 13 vCPU-minutes."]}}